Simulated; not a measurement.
{"formula": "Li2BeF4", "space_group": "R-3", "property": "electronic permittivity and Born charges", "method": {"name": "HSE06 perturbation theory, with the ions held, on the structure from r²SCAN", "program": "dft", "known_error": "In our tests of HSE06 on 19 crystals without moments, the electronic permittivity was typically 2% from the measured one, and at worst 35% too low."}, "notes": ["The indices and the reflectance, at normal incidence, hold well below the gap and above the vibrations, and the polarisability is by Clausius and Mossotti's relation. A single permittivity is a mean over directions, and the single index and the reflectance follow from the mean electronic permittivity. The principal indices are listed lowest first, and the birefringence is their spread.", "Tensors have x along a and y in the plane of a and b, and a Born tensor is that of the atom at its site's listed position, with a row for each direction of the field. An element's sites are numbered in the structure's order.", "The structure's stability wasn't tested in HSE06.", "The remaining notes are on the crystal's structure and ground state.", "The gap of a halide in r²SCAN is typically 25 to 35% too narrow, by our tests."], "structure": {"cell": {"a": 13.257, "c": 8.856}, "sites": [["Li", "18f", 0.0168, 0.2078, 0.0851], ["Li", "18f", 0.0209, 0.2148, 0.4183], ["Be", "18f", 0.0157, 0.2122, 0.7504], ["F", "18f", 0.0057, 0.3237, 0.7512], ["F", "18f", 0.0762, 0.2046, 0.8963], ["F", "18f", 0.0827, 0.21, 0.6067], ["F", "18f", 0.1055, 0.2158, 0.2521]], "relaxed_in": "r²SCAN", "starting_structure": "a measured one from the Crystallography Open Database"}, "values": {"electronic_permittivity": 1.74, "refractive_index": 1.32, "principal_refractive_indices": [1.318, 1.318, 1.323], "birefringence": 0.005, "reflectance_below_the_gap": 0.019, "electronic_polarisability_Å3_per_formula_unit": 3.54, "electronic_permittivity_tensor": [[1.74, 0, 0], [0, 1.74, 0], [0, 0, 1.75]], "born_charges_e": [{"site": "Li1", "mean": 1.01, "tensor": [[1.04, 0.01, 0.03], [0.03, 0.97, -0.02], [-0.01, -0.03, 1.03]]}, {"site": "Li2", "mean": 1.02, "tensor": [[0.99, 0.03, -0.03], [0.02, 1.02, 0.02], [0.01, 0.03, 1.04]]}, {"site": "Be", "mean": 1.76, "tensor": [[1.77, 0.03, -0.01], [0.04, 1.72, -0.01], [0, -0.01, 1.77]]}, {"site": "F1", "mean": -0.94, "tensor": [[-0.98, 0.16, 0.01], [0.15, -1.11, 0], [0, 0, -0.73]]}, {"site": "F2", "mean": -0.94, "tensor": [[-1.02, 0, -0.17], [0, -0.69, 0.01], [-0.17, 0.02, -1.12]]}, {"site": "F3", "mean": -0.95, "tensor": [[-1.04, 0, 0.18], [0, -0.69, 0.01], [0.18, 0, -1.12]]}, {"site": "F4", "mean": -0.95, "tensor": [[-1.27, 0.05, 0.01], [0.05, -0.71, -0.01], [0.01, -0.01, -0.87]]}]}, "measured": ["The measured refractive index is 1.319, for light polarised along c (quoted by Weaver et al., ORNL-2896, 1960).", "The measured refractive index is 1.312, for light polarised in the basal plane (quoted by Weaver et al., ORNL-2896, 1960).", "An index that is measured with visible or near-infrared light lies above its long-wavelength limit, and the more so the nearer the light is to the gap.", "Measured: refractive index 1.3 (rhombohedral).", "Measured: size of the birefringence 0.006 (rhombohedral)."], "ground_state": {"method": "r²SCAN", "program": "dft", "energy_above_hull_meV_per_atom": 0, "magnetic_order": "none"}, "run_times": {"this_property": ["HSE06 single point (42 atoms, 2×2×2 k-mesh): 13 s on 16 vCPUs (Intel Xeon).", "HSE06 DFPT permittivity and Born charges with their ground state (42 atoms, 2×2×2 k-mesh, further k-points of its own for the field's response): 72 s on 16 vCPUs (AMD EPYC).", "Together these used 23 vCPU-minutes."]}}